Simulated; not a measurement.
{"formula": "LaCo2P2", "space_group": "I4/mmm", "property": "magnetocrystalline anisotropy and orbital moments", "method": {"name": "r²SCAN with spin–orbit coupling, in the projected form, by second variation, summed by tetrahedra", "program": "dft", "known_error": "On 20 ferromagnetic metals in our tests, given their measured structures and orders, it had the measured easy direction for 16 and the anisotropy constant within a factor of two for 10, but another order can reverse its sign. r²SCAN has no unique form for spins that can tilt. On 60 random magnets with small cells, in the DFT code but with smearing, older PAW data and coarser k-meshes, the spin–orbit part in its multicollinear form, which we trust less, differed from the projected form's by a median of 21%, and had the other sign for 6. In the projected form, second variation came within 10% of self-consistent runs for 56 of the 58 of those that had both."}, "notes": ["The anisotropy is for 0 K, and includes the dipolar energy. We haven't tested the orbital moments against measurements.", "The remaining notes are on the crystal's structure and ground state.", "r²SCAN can give a metal moments that are too large, or that the real one lacks, and can choose the wrong order."], "caution": "The crystal's structure or ground state is in some doubt; see the notes after the results.", "structure": {"cell": {"a": 3.805, "c": 11.012}, "sites": [["La", "2a", 0, 0, 0], ["Co", "4d", 0, 0.5, 0.25], ["P", "4e", 0, 0, 0.3503]], "relaxed_in": "r²SCAN", "starting_structure": "a calculated one from the Materials Project"}, "values": {"anisotropy_constant_MJ_per_m3": -0.79, "anisotropy_energy_meV_per_magnetic_atom": -0.2, "easy_plane_at_right_angles_to": "c", "direction_is_clear_of_the_k_point_error": true, "orbital_moments_μB": {"spins along c": {"Co": 0.014}, "spins along a": {"Co": 0.016}}}, "measured": ["The measured direction of the moments is along a, by magnetisation measurements, on a single crystal (quoted by Forslund et al., arXiv:2107.02560, 2021).", "A measured direction is that of the real order, which may not be the calculated one, and can change with temperature."], "ground_state": {"method": "r²SCAN", "program": "dft", "energy_above_hull_meV_per_atom": 0, "magnetic_order": "antiferromagnetic", "kind_of_order_is_decided_in_this_method": false}, "notes_on_the_results": {"notes": ["In the calculated order, spins are parallel out to 5.38 Å, and opposed in all of the Co–Co pairs at 5.51 Å and in none at 6.02 Å. The real crystal's pattern can be another.", "Spin–orbit coupling is added to the collinear state by second variation. In r²SCAN the spin moments within atomic spheres are Co ±0.71 μB.", "The spins lie in the plane at right angles to c. Along c they cost 0.196 meV per magnetic atom more, so K = −0.79 MJ/m³, to within about 0.05 from the k-points and how they are summed.", "In meV per magnetic atom, the energy along a less that along c is made of −0.184 from spin–orbit coupling in second variation with smearing, −0.004 from removing the smearing and −0.008 from the dipolar fields between the atoms (without a sample's shape). Half the change in each element's spin–orbit energy is La −0.053, Co −0.132, P +0.006. That splits what two elements cause together equally between them, and would add up to the first part if second order were exact.", "Orbital moments are means over a site's atoms, projected on orthogonalised (Löwdin) atomic orbitals, in second variation, and positive where parallel to the atom's spin.", "The dipolar part is summed over the spin density of the run without spin–orbit coupling. It leaves out each atom's field on itself, taking an atom to be all the points that lie nearest to it.", "In its projected form, r²SCAN sees the spin density only along the direction that is being tested, so a tilt of the spins away from that direction has no exchange field.", "The finest k-mesh has 2,304 points. The directions' energies are summed on it by tetrahedra, which have no smearing but converge more slowly with the k-mesh. The density, the spin and orbital moments and the elements' shares have a Gaussian smearing of 0.1 eV. The PAW data and the cutoff, of 561 eV, are the defaults of the DFT code.", "The remaining notes are on the crystal's structure and ground state.", "Learned potentials relaxed some other structures of this formula and put them higher, and DFT didn't calculate them, so one may still be lower.", "The magnetic order is undecided, since the lowest states are too close to rank with confidence."]}, "run_times": {"this_property": ["r²SCAN single point (10 atoms, 288 k-points, spin-polarised): 26 s on 4 vCPUs (Intel Xeon).", "NumPy and SciPy, dipolar sum over the spin density: 6 s on 4 vCPUs (Intel Xeon).", "r²SCAN single point with force-theorem magnetic anisotropy, continued from the converged state (10 atoms, 288 k-points, 2,304-point k-mesh for the non-self-consistent bands, spin-polarised): 5.9 min on 4 vCPUs (Intel Xeon).", "Together these used 26 vCPU-minutes."]}}